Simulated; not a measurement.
{"formula": "Fr2PdF5", "space_group": "P4/mmm", "property": "band gap", "method": {"name": "HSE06, without phonons or spin–orbit coupling", "program": "dft", "known_error": "In our one test on a magnet of a 4d or 5d metal HSE06's gap was about 2 eV wider than the measured one, and in 44 magnetic insulators of 3d metals it missed by 0.7 eV on average."}, "notes": ["Whether the gap is direct is judged in the zone of the magnetic cell, which is twice as large as the crystal's primitive cell and folds its bands.", "Excitations within a partly filled d shell can absorb light far below this gap.", "HSE06 with spin–orbit coupling isn't set up here for magnets.", "Spin–orbit coupling, which is left out, may change this gap.", "The remaining notes are on the crystal's structure and ground state.", "Nearly all the compounds of Fr from which the hull is built are copies of like elements' compounds, so a missing competing phase is likelier than usual.", "r²SCAN can choose the wrong magnetic order, or give one to a crystal that really has none."], "structure": {"cell": {"a": 6.559, "c": 4.345}, "sites": [["Fr", "2e", 0, 0.5, 0.5], ["Pd", "1a", 0, 0, 0], ["F", "1b", 0, 0, 0.5], ["F", "4j", 0.2116, 0.2116, 0]], "relaxed_in": "r²SCAN", "starting_structure": "a guess, made by putting other elements into another crystal's structure, with its cell estimated from like compounds, by learned potentials and a fit to DFT's volumes"}, "values": {"band_gap_eV": 2.98, "gap_type": "indirect, but nearly direct", "least_direct_gap_eV": 3.01, "band_gap_with_spin_orbit_eV": null, "sizes_of_the_largest_moments_within_atomic_spheres_μB": {"Pd": 0.57}}, "ground_state": {"method": "r²SCAN", "program": "dft", "energy_above_hull_meV_per_atom": 0, "band_gap_eV": 1.21, "magnetic_order": "antiferromagnetic"}, "run_times": {"this_property": ["HSE06 single point with band energies (16 atoms, 3×3×3 k-mesh, bands at 3 k-points, spin-polarised): 24 s on 32 vCPUs (Intel Xeon)."]}}